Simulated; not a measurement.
{"material": "Au on GaSb(110)", "family": "semiconductors under one contact", "design": {"semiconductor": "GaSb", "face": "(110)", "contact": "Au"}, "name": "Au on GaSb(110)", "semiconductor": "GaSb", "semiconductor_face": "(110)", "contact": "Au", "contact_structure": "fcc", "contact_space_group": "Fm-3m", "spin": "none, so any magnetic order is left out", "terminating_element": null, "segregated_element": null, "method": "Periodic cells of alternating semiconductor and contact, each with two interfaces and its own orientation of the contact, which takes the strain. The learned potential PET-MAD chose each cell's endings and arrangement. Our DFT code then relaxed all but the semiconductor's middle in r²SCAN (PAW, 480 eV). A barrier joins r²SCAN's Fermi level to the bulk's HSE06 band edges through the electrostatic potential in that middle, with spin–orbit coupling in the valence edge. It and the interface energy are means of the cell's two interfaces. The interface energy is against the bulk semiconductor and the strained contact, whose strain energy is the learned potential's, at the chemical potentials given, which are in the middle of any range that is left free, and against the pure element for any added atoms. That with no reservoir has each cell at the potentials that favour it least, of those that the two crystals allow. A relaxation has settled once its forces are under 0.12 eV/Å and the next step promises under 0.03 eV, or once they are under 0.35 eV/Å and two steps have gained under 0.03 eV.", "check_against_measurements": {"summary": "The calculated electron barriers were compared with 84 published values, for cleanly laid metals and a few silicides on 16 semiconductors, and their difference between two semiconductors under one contact was 0.42 eV off (root mean square), or 0.38 eV without two partly finished cases. Diamond, SiC, GaN and ZnO were then set aside, as their barriers had been 0.6 to 1.2 eV off in separate checks of changing the contact, and on the other eleven it was 0.30 eV off, against 0.58 eV for predicting none, with barriers that were 0.16 eV too low on average, and nearly 0.4 eV on ZnS, ZnTe and CdTe. The difference between two contacts on one III–V crystal was worse than predicting none, and so was that between two nitrides or other such compounds on Si or Ge. On Ge, counting a later comparison, six of the seven contacts that were calculated under 0.35 eV measure 0.49 to 0.60. The ordered alloys, InAs, GaSb, AlSb, AlP, BP, BAs, BeTe, CdSe, the polar faces of CdS, compound contacts on any of these but Si and Ge, hole barriers, interface energies and the effect of changing the face are unchecked.", "properties": {"electron barrier": {"bar": "missed, with an error in a change of 0.42 eV, against a bar of 0.40 and 1.50 for predicting no change, once two partly finished cases are counted", "least_change_taken_as_resolved": "0.45 eV"}}, "failed": {"a barrier's change between two contacts on one III–V crystal": "an error in a change of 0.22 eV, against a bar of 0.40 and 0.17 for predicting no change", "a barrier's change between two nitrides or other such compounds on Si or Ge": "an error in a change of 0.36 eV, against a bar of 0.40 and 0.26 for predicting no change"}}, "notes": ["every interface is clean and at 0 K; the search lets the outer 3 to 4 Å of each crystal mix, which for a reactive metal can take up most or all of the contact, as that may be only 11 Å thick", "the search is short and can miss the lowest arrangement, and the barriers have no image lowering or band bending", "the k-mesh is shifted to leave out the zone's centre, so states at a band's very edge aren't sampled; a negative barrier means that the Fermi level lies in the band, and its size is rough", "VASP supplied the band edges' small steps from the k-mesh to the true extrema, and the spin–orbit shift"], "caution": "Some of these results are doubtful; see the notes after them.", "electron_barrier_eV": 0.43, "hole_barrier_eV": 0.1, "hse06_band_gap_eV": 0.54, "interface_energy_J_per_m2": 0.44, "interface_energy_with_no_reservoir_J_per_m2": 0.48, "values_are": "means over the cells", "cells_without_a_result": 0, "barrier_standard_error_eV": 0.07, "barrier_standard_error_is": "from the 0.14 eV by which such a contact's cells usually scatter", "chemical_potentials_against_the_elements_eV": {"Ga": -0.23, "Sb": -0.23, "Au": 0.0}, "cells": [{"contact_face": "(100)", "contact_strains_percent": [5.1, -0.9], "area_angstrom2": 53.2, "formula": "Au42Ga25Sb24", "electron_barrier_eV": 0.43, "hole_barrier_eV": 0.1, "interface_energy_J_per_m2": 0.44, "k_mesh": [4, 4, 1], "largest_force_eV_per_angstrom": 0.043, "relaxation_settled": true, "thickest_mixed_layer_angstrom": 4.6, "contact_atoms": 42, "contact_atoms_over_3.6_angstrom_from_the_semiconductors": 14, "structure_from_the_learned_potential": {"lattice_angstrom": [[0.0, 6.132, 0.0], [-8.672, 0.0, 0.0], [-3.037, -2.871, 40.297]], "species": ["Ga", "Au", "Au", "Au", "Au", "Au", "Au", "Ga", "Au", "Ga", "Au", "Au", "Au", "Au", "Au", "Sb", "Sb", "Sb", "Sb", "Ga", "Ga", "Ga", "Ga", "Sb", "Sb", "Sb", "Sb", "Ga", "Ga", "Sb", "Sb", "Ga", "Ga", "Sb", "Sb", "Ga", "Ga", "Sb", "Sb", "Ga", "Ga", "Sb", "Sb", "Ga", "Ga", "Sb", "Sb", "Ga", "Ga", "Sb", "Sb", "Ga", "Ga", "Ga", "Ga", "Sb", "Sb", "Sb", "Au", "Au", "Sb", "Au", "Au", "Au", "Au", "Ga", "Ga", "Au", "Au", "Au", "Au", "Au", "Au", "Au", "Au", "Au", "Au", "Au", "Au", "Au", "Au", "Au", "Au", "Au", "Au", "Au", "Au", "Au", "Au", "Au", "Au"], "cartesian_positions_angstrom": [[-4.254, 5.77, -16.678], [-1.289, 6.105, -16.397], [-1.143, 3.008, -16.262], [-4.143, 2.97, -16.209], [-7.153, 5.743, -16.218], [-6.967, 2.705, -16.094], [-5.251, 0.786, -14.608], [-2.501, 1.666, -14.604], [-2.886, 5.181, -14.381], [-0.28, 4.811, -14.369], [-8.654, 2.234, -13.752], [-6.563, 4.412, -13.57], [-4.158, 3.106, -13.143], [-4.529, 5.849, -12.116], [-8.571, 6.078, -12.085], [-6.442, 1.856, -12.08], [-2.244, 1.402, -11.826], [-8.655, 4.633, -9.843], [-4.333, 4.624, -9.772], [-2.146, 3.11, -9.732], [-6.503, 3.097, -9.676], [-0.01, 6.104, -7.62], [-4.323, 6.141, -7.594], [-2.156, 1.538, -7.584], [-6.513, 1.507, -7.571], [-4.336, 4.599, -5.42], [0.0, 4.599, -5.42], [-2.168, 3.066, -5.42], [-6.504, 3.066, -5.42], [-2.168, 1.533, -3.252], [-6.504, 1.533, -3.252], [0.0, 0.0, -3.252], [-4.336, 0.0, -3.252], [0.0, 4.599, -1.084], [-4.336, 4.599, -1.084], [-6.504, 3.066, -1.084], [-2.168, 3.066, -1.084], [-6.504, 1.533, 1.084], [-2.168, 1.533, 1.084], [-4.336, 0.0, 1.084], [0.0, 0.0, 1.084], [-4.336, 4.599, 3.252], [0.0, 4.599, 3.252], [-2.168, 3.066, 3.252], [-6.504, 3.066, 3.252], [-2.168, 1.533, 5.42], [-6.504, 1.533, 5.42], [0.0, 0.0, 5.42], [-4.336, 0.0, 5.42], [-4.34, 4.596, 7.576], [-0.004, 4.588, 7.592], [-2.172, 3.068, 7.59], [-6.509, 3.066, 7.591], [-4.338, 0.055, 9.692], [-0.003, 6.089, 9.767], [-2.126, 1.559, 9.784], [-6.554, 1.558, 9.786], [-4.348, 4.634, 11.928], [-6.885, 2.971, 12.037], [-1.805, 2.961, 12.04], [-0.016, 5.048, 12.246], [-4.343, 1.609, 12.206], [-6.249, 5.014, 13.811], [-8.676, 1.354, 13.775], [-2.456, 4.987, 13.823], [-5.974, 1.523, 14.18], [-2.712, 1.508, 14.18], [-4.348, 5.996, 15.779], [-7.257, 3.116, 15.794], [-1.427, 3.109, 15.796], [-4.343, 2.978, 15.774], [-1.42, 0.029, 16.039], [-7.27, 0.033, 16.045], [-5.779, 4.534, 17.889], [-2.909, 4.531, 17.887], [-8.684, 4.525, 17.923], [-5.764, 1.525, 17.969], [-2.925, 1.526, 17.963], [-8.685, 1.559, 17.966], [-4.345, 3.068, 19.948], [-1.449, 3.042, 19.98], [-7.245, 3.036, 19.969], [-4.337, 6.078, 19.93], [-1.453, 6.082, 19.944], [-7.242, 6.082, 19.924], [-2.884, 1.514, 21.95], [-8.703, 1.414, 22.002], [-5.764, 1.478, 21.955], [-2.863, 4.617, 21.984], [-8.685, 4.557, 22.033], [-5.828, 4.605, 21.969]]}, "structure_relaxed_in_r2scan": {"lattice_angstrom": [[0.0, 6.132, 0.0], [-8.672, 0.0, 0.0], [-3.197, -2.705, 40.254]], "species": ["Ga", "Au", "Au", "Au", "Au", "Au", "Au", "Ga", "Au", "Ga", "Au", "Au", "Au", "Au", "Au", "Sb", "Sb", "Sb", "Sb", "Ga", "Ga", "Ga", "Ga", "Sb", "Sb", "Sb", "Sb", "Ga", "Ga", "Sb", "Sb", "Ga", "Ga", "Sb", "Sb", "Ga", "Ga", "Sb", "Sb", "Ga", "Ga", "Sb", "Sb", "Ga", "Ga", "Sb", "Sb", "Ga", "Ga", "Sb", "Sb", "Ga", "Ga", "Ga", "Ga", "Sb", "Sb", "Sb", "Au", "Au", "Sb", "Au", "Au", "Au", "Au", "Ga", "Ga", "Au", "Au", "Au", "Au", "Au", "Au", "Au", "Au", "Au", "Au", "Au", "Au", "Au", "Au", "Au", "Au", "Au", "Au", "Au", "Au", "Au", "Au", "Au", "Au"], "cartesian_positions_angstrom": [[-4.118, 5.648, -16.589], [-1.246, 5.985, -16.368], [-1.02, 2.864, -16.301], [-4.11, 2.896, -16.24], [-7.09, 5.661, -16.23], [-6.908, 2.611, -16.093], [-5.237, 0.792, -14.608], [-2.474, 1.816, -14.552], [-2.835, 5.361, -14.204], [-0.325, 4.764, -14.291], [-8.66, 2.277, -13.664], [-6.604, 4.477, -13.58], [-4.182, 3.201, -13.202], [-4.591, 5.84, -12.05], [-8.566, 6.168, -12.024], [-6.413, 1.852, -12.11], [-2.314, 1.43, -11.838], [-8.668, 4.646, -9.855], [-4.37, 4.611, -9.734], [-2.167, 3.143, -9.749], [-6.535, 3.087, -9.717], [-0.02, 6.106, -7.622], [-4.336, 6.15, -7.584], [-2.163, 1.552, -7.601], [-6.53, 1.518, -7.588], [-4.336, 4.599, -5.42], [0.0, 4.599, -5.42], [-2.168, 3.066, -5.42], [-6.504, 3.066, -5.42], [-2.168, 1.533, -3.252], [-6.504, 1.533, -3.252], [0.0, 0.0, -3.252], [-4.336, 0.0, -3.252], [0.0, 4.599, -1.084], [-4.336, 4.599, -1.084], [-6.504, 3.066, -1.084], [-2.168, 3.066, -1.084], [-6.504, 1.533, 1.084], [-2.168, 1.533, 1.084], [-4.336, 0.0, 1.084], [0.0, 0.0, 1.084], [-4.336, 4.599, 3.252], [0.0, 4.599, 3.252], [-2.168, 3.066, 3.252], [-6.504, 3.066, 3.252], [-2.168, 1.533, 5.42], [-6.504, 1.533, 5.42], [0.0, 0.0, 5.42], [-4.336, 0.0, 5.42], [-4.329, 4.607, 7.598], [0.008, 4.602, 7.603], [-2.152, 3.072, 7.591], [-6.505, 3.072, 7.59], [-4.321, 0.115, 9.707], [0.016, 6.06, 9.816], [-2.078, 1.552, 9.765], [-6.563, 1.552, 9.764], [-4.299, 4.566, 11.833], [-6.656, 2.974, 12.006], [-1.964, 2.937, 12.032], [0.018, 4.954, 12.283], [-4.326, 1.205, 12.386], [-6.194, 4.987, 13.802], [-8.64, 1.42, 13.686], [-2.432, 4.964, 13.817], [-6.005, 1.535, 14.238], [-2.628, 1.504, 14.235], [-4.342, 5.89, 15.832], [-7.244, 3.126, 15.848], [-1.404, 3.124, 15.845], [-4.32, 2.925, 15.75], [-1.422, 0.024, 16.049], [-7.268, 0.025, 16.014], [-5.776, 4.53, 17.91], [-2.91, 4.508, 17.925], [-8.682, 4.549, 17.943], [-5.744, 1.522, 17.951], [-2.929, 1.535, 17.946], [-8.675, 1.572, 17.931], [-4.355, 3.047, 19.967], [-1.46, 3.047, 19.962], [-7.242, 3.046, 19.936], [-4.351, 6.082, 19.912], [-1.46, 6.116, 19.921], [-7.265, 6.113, 19.904], [-2.888, 1.522, 21.936], [-8.718, 1.48, 21.953], [-5.796, 1.482, 21.93], [-2.9, 4.627, 21.939], [-8.735, 4.567, 22.006], [-5.878, 4.621, 21.917]]}}, {"contact_face": "(111)", "contact_strains_percent": [2.5, -3.9], "area_angstrom2": 79.8, "formula": "Au63Ga41Sb39", "electron_barrier_eV": 0.43, "hole_barrier_eV": 0.1, "interface_energy_J_per_m2": 0.39, "k_mesh": [4, 4, 1], "largest_force_eV_per_angstrom": 0.047, "relaxation_settled": true, "thickest_mixed_layer_angstrom": 2.8, "contact_atoms": 63, "contact_atoms_over_3.6_angstrom_from_the_semiconductors": 32, "structure_from_the_learned_potential": {"lattice_angstrom": [[4.336, 6.132, 0.0], [-8.672, 6.132, 0.0], [1.396, 0.126, 42.754]], "species": ["Au", "Au", "Au", "Au", "Au", "Au", "Au", "Au", "Au", "Au", "Au", "Ga", "Au", "Au", "Au", "Au", "Au", "Au", "Au", "Au", "Au", "Ga", "Sb", "Ga", "Ga", "Sb", "Sb", "Sb", "Ga", "Sb", "Ga", "Sb", "Ga", "Sb", "Ga", "Sb", "Ga", "Ga", "Sb", "Sb", "Ga", "Ga", "Sb", "Sb", "Ga", "Sb", "Sb", "Sb", "Ga", "Ga", "Ga", "Sb", "Sb", "Sb", "Ga", "Ga", "Ga", "Sb", "Sb", "Sb", "Ga", "Ga", "Ga", "Sb", "Sb", "Sb", "Ga", "Ga", "Ga", "Sb", "Sb", "Sb", "Ga", "Ga", "Ga", "Sb", "Sb", "Sb", "Ga", "Ga", "Ga", "Sb", "Sb", "Ga", "Sb", "Ga", "Ga", "Ga", "Ga", "Ga", "Sb", "Sb", "Sb", "Sb", "Sb", "Sb", "Au", "Au", "Au", "Au", "Au", "Au", "Au", "Au", "Au", "Au", "Ga", "Ga", "Ga", "Ga", "Au", "Au", "Au", "Au", "Au", "Au", "Au", "Au", "Au", "Au", "Au", "Au", "Au", "Au", "Au", "Au", "Au", "Au", "Au", "Au", "Au", "Au", "Au", "Au", "Au", "Au", "Au", "Au", "Au", "Au", "Au", "Au", "Au"], "cartesian_positions_angstrom": [[-2.372, 3.492, -18.879], [-0.43, 7.864, -18.89], [-5.201, 4.534, -18.85], [-3.608, 11.858, -18.797], [-3.251, 9.034, -18.807], [0.039, 5.115, -18.791], [-5.569, 7.314, -18.74], [-2.796, 6.269, -18.786], [2.335, 6.781, -18.726], [0.334, 2.371, -18.69], [2.696, 3.99, -18.635], [-4.022, 3.125, -16.773], [-2.664, 10.666, -16.434], [-1.57, 5.122, -16.471], [-4.784, 8.556, -16.333], [-4.386, 5.732, -16.378], [3.409, 5.696, -16.331], [-1.478, 2.306, -16.35], [-1.948, 7.9, -16.318], [-7.316, 7.441, -16.239], [0.726, 6.65, -16.089], [-6.571, 8.962, -14.362], [0.135, 4.708, -14.222], [-2.136, 9.134, -14.125], [-2.099, 3.143, -14.065], [-4.403, 10.651, -14.061], [-4.33, 4.612, -13.956], [-6.53, 7.688, -11.991], [0.03, 6.146, -11.965], [-2.138, 1.549, -11.94], [4.34, 6.135, -11.914], [-2.157, 7.651, -11.93], [-4.356, 6.2, -11.851], [0.011, 4.62, -9.78], [2.158, 3.062, -9.791], [-4.336, 10.717, -9.758], [-2.149, 3.077, -9.767], [-2.157, 9.2, -9.765], [-4.329, 4.603, -9.738], [-6.506, 7.672, -7.602], [-4.333, 12.262, -7.591], [0.008, 6.134, -7.594], [2.176, 7.672, -7.594], [-2.163, 7.668, -7.591], [-4.336, 6.141, -7.578], [-4.336, 4.599, -5.42], [-4.336, 10.731, -5.42], [0.0, 4.599, -5.42], [-2.168, 9.198, -5.42], [-6.504, 9.198, -5.42], [-2.168, 3.066, -5.42], [-2.168, 7.665, -3.252], [-6.504, 7.665, -3.252], [-2.168, 1.533, -3.252], [-4.336, 6.132, -3.252], [-4.336, 12.264, -3.252], [0.0, 6.132, -3.252], [-4.336, 4.599, -1.084], [-4.336, 10.731, -1.084], [0.0, 4.599, -1.084], [-2.168, 9.198, -1.084], [-6.504, 9.198, -1.084], [-2.168, 3.066, -1.084], [-2.168, 7.665, 1.084], [-6.504, 7.665, 1.084], [-2.168, 1.533, 1.084], [-4.336, 6.132, 1.084], [4.336, 6.132, 1.084], [0.0, 6.132, 1.084], [-4.336, 4.599, 3.252], [-4.336, 10.731, 3.252], [0.0, 4.599, 3.252], [-2.168, 9.198, 3.252], [-6.504, 9.198, 3.252], [-2.168, 3.066, 3.252], [-2.168, 7.665, 5.42], [-6.504, 7.665, 5.42], [-2.168, 1.533, 5.42], [-4.336, 6.132, 5.42], [4.336, 6.132, 5.42], [0.0, 6.132, 5.42], [-4.347, 10.683, 7.538], [-0.007, 4.601, 7.606], [-2.181, 3.082, 7.588], [-4.343, 4.605, 7.597], [-6.52, 9.179, 7.593], [-2.162, 9.177, 7.62], [-0.026, 6.226, 9.71], [-0.036, 0.041, 9.606], [-4.299, 6.138, 9.775], [-2.171, 1.579, 9.778], [-6.495, 7.626, 9.752], [-2.184, 7.744, 9.877], [-0.058, 4.945, 12.103], [-4.529, 10.737, 11.782], [-4.254, 4.612, 12.01], [-2.136, 2.877, 12.081], [-2.322, 9.129, 12.161], [-6.75, 9.175, 11.849], [0.157, 1.118, 12.816], [0.828, 6.739, 13.908], [-2.114, 4.84, 14.11], [-4.045, 6.962, 13.686], [3.226, 5.256, 14.318], [-5.786, 4.672, 14.249], [0.915, 3.506, 14.39], [-3.757, 9.395, 14.495], [-1.491, 7.638, 14.136], [-6.485, 7.272, 14.425], [-1.564, 2.146, 14.54], [1.349, 5.225, 16.631], [-1.434, 6.342, 16.485], [0.921, 8.016, 16.492], [-3.78, 4.675, 16.483], [-4.161, 7.452, 16.624], [-1.027, 3.585, 16.605], [-6.555, 5.777, 16.677], [3.705, 6.903, 16.683], [-1.786, 9.106, 16.505], [-4.593, 10.238, 16.786], [1.756, 2.396, 16.772], [-3.129, 6.15, 19.037], [-3.504, 8.936, 19.104], [2.389, 3.923, 19.174], [-0.391, 5.045, 19.015], [-5.473, 4.474, 19.026], [-3.914, 11.737, 19.148], [1.962, 6.703, 19.088], [-0.775, 7.825, 18.968], [-5.874, 7.267, 19.135], [-0.006, 2.258, 19.115], [-2.755, 3.357, 18.99], [-2.464, 7.644, 21.51], [-2.857, 10.434, 21.529], [3.064, 5.418, 21.576], [0.26, 6.529, 21.466], [-4.832, 5.983, 21.516], [1.082, 0.966, 21.556], [-1.683, 2.066, 21.5], [-0.118, 9.32, 21.453], [-5.22, 8.765, 21.619], [0.69, 3.749, 21.518], [-2.088, 4.857, 21.459]]}, "structure_relaxed_in_r2scan": {"lattice_angstrom": [[4.336, 6.132, 0.0], [-8.672, 6.132, 0.0], [1.437, 0.193, 42.672]], "species": ["Au", "Au", "Au", "Au", "Au", "Au", "Au", "Au", "Au", "Au", "Au", "Ga", "Au", "Au", "Au", "Au", "Au", "Au", "Au", "Au", "Au", "Ga", "Sb", "Ga", "Ga", "Sb", "Sb", "Sb", "Ga", "Sb", "Ga", "Sb", "Ga", "Sb", "Ga", "Sb", "Ga", "Ga", "Sb", "Sb", "Ga", "Ga", "Sb", "Sb", "Ga", "Sb", "Sb", "Sb", "Ga", "Ga", "Ga", "Sb", "Sb", "Sb", "Ga", "Ga", "Ga", "Sb", "Sb", "Sb", "Ga", "Ga", "Ga", "Sb", "Sb", "Sb", "Ga", "Ga", "Ga", "Sb", "Sb", "Sb", "Ga", "Ga", "Ga", "Sb", "Sb", "Sb", "Ga", "Ga", "Ga", "Sb", "Sb", "Ga", "Sb", "Ga", "Ga", "Ga", "Ga", "Ga", "Sb", "Sb", "Sb", "Sb", "Sb", "Sb", "Au", "Au", "Au", "Au", "Au", "Au", "Au", "Au", "Au", "Au", "Ga", "Ga", "Ga", "Ga", "Au", "Au", "Au", "Au", "Au", "Au", "Au", "Au", "Au", "Au", "Au", "Au", "Au", "Au", "Au", "Au", "Au", "Au", "Au", "Au", "Au", "Au", "Au", "Au", "Au", "Au", "Au", "Au", "Au", "Au", "Au", "Au", "Au"], "cartesian_positions_angstrom": [[-2.384, 3.491, -18.865], [-0.43, 7.848, -18.872], [-5.203, 4.512, -18.828], [-3.614, 11.846, -18.785], [-3.265, 9.036, -18.781], [0.036, 5.112, -18.779], [-5.568, 7.29, -18.741], [-2.804, 6.268, -18.758], [2.338, 6.778, -18.725], [0.32, 2.358, -18.676], [2.684, 3.972, -18.584], [-4.064, 3.112, -16.74], [-2.686, 10.664, -16.421], [-1.575, 5.092, -16.465], [-4.784, 8.499, -16.31], [-4.376, 5.711, -16.342], [3.379, 5.698, -16.32], [-1.519, 2.297, -16.341], [-1.981, 7.877, -16.293], [-7.34, 7.42, -16.233], [0.682, 6.649, -16.095], [-6.553, 8.959, -14.377], [0.164, 4.711, -14.213], [-2.117, 9.191, -14.124], [-2.065, 3.178, -14.042], [-4.4, 10.659, -14.047], [-4.302, 4.616, -13.916], [-6.524, 7.705, -11.985], [0.043, 6.146, -11.966], [-2.13, 1.552, -11.931], [4.354, 6.154, -11.902], [-2.136, 7.661, -11.95], [-4.344, 6.234, -11.841], [0.016, 4.631, -9.781], [2.161, 3.074, -9.788], [-4.325, 10.722, -9.768], [-2.148, 3.09, -9.771], [-2.148, 9.199, -9.78], [-4.326, 4.618, -9.746], [-6.503, 7.677, -7.607], [-4.332, 12.259, -7.595], [0.008, 6.138, -7.593], [2.178, 7.68, -7.6], [-2.16, 7.675, -7.598], [-4.333, 6.142, -7.578], [-4.336, 4.599, -5.42], [-4.336, 10.731, -5.42], [0.0, 4.599, -5.42], [-2.168, 9.198, -5.42], [-6.504, 9.198, -5.42], [-2.168, 3.066, -5.42], [-2.168, 7.665, -3.252], [-6.504, 7.665, -3.252], [-2.168, 1.533, -3.252], [-4.336, 6.132, -3.252], [-4.336, 12.264, -3.252], [0.0, 6.132, -3.252], [-4.336, 4.599, -1.084], [-4.336, 10.731, -1.084], [0.0, 4.599, -1.084], [-2.168, 9.198, -1.084], [-6.504, 9.198, -1.084], [-2.168, 3.066, -1.084], [-2.168, 7.665, 1.084], [-6.504, 7.665, 1.084], [-2.168, 1.533, 1.084], [-4.336, 6.132, 1.084], [4.336, 6.132, 1.084], [0.0, 6.132, 1.084], [-4.336, 4.599, 3.252], [-4.336, 10.731, 3.252], [0.0, 4.599, 3.252], [-2.168, 9.198, 3.252], [-6.504, 9.198, 3.252], [-2.168, 3.066, 3.252], [-2.168, 7.665, 5.42], [-6.504, 7.665, 5.42], [-2.168, 1.533, 5.42], [-4.336, 6.132, 5.42], [4.336, 6.132, 5.42], [0.0, 6.132, 5.42], [-4.344, 10.682, 7.544], [-0.005, 4.599, 7.609], [-2.185, 3.086, 7.571], [-4.342, 4.609, 7.599], [-6.518, 9.176, 7.588], [-2.159, 9.178, 7.611], [-0.019, 6.221, 9.716], [-0.028, 0.047, 9.612], [-4.278, 6.132, 9.786], [-2.163, 1.576, 9.742], [-6.483, 7.597, 9.708], [-2.182, 7.748, 9.854], [-0.075, 4.98, 12.142], [-4.557, 10.783, 11.827], [-4.272, 4.587, 11.999], [-2.11, 2.853, 12.044], [-2.37, 9.12, 12.138], [-6.791, 9.191, 11.751], [0.187, 1.158, 12.882], [0.848, 6.765, 13.926], [-2.207, 4.797, 14.093], [-4.082, 6.938, 13.677], [3.238, 5.275, 14.357], [-5.835, 4.678, 14.232], [0.973, 3.508, 14.357], [-3.755, 9.372, 14.49], [-1.536, 7.512, 14.092], [-6.456, 7.299, 14.491], [-1.592, 2.208, 14.557], [1.336, 5.208, 16.641], [-1.432, 6.327, 16.462], [0.926, 8.002, 16.538], [-3.782, 4.675, 16.488], [-4.148, 7.451, 16.679], [-1.02, 3.578, 16.627], [-6.549, 5.769, 16.689], [3.667, 6.892, 16.73], [-1.762, 9.096, 16.497], [-4.57, 10.228, 16.798], [1.746, 2.392, 16.8], [-3.128, 6.138, 19.037], [-3.503, 8.938, 19.127], [2.392, 3.932, 19.165], [-0.391, 5.047, 19.02], [-5.468, 4.458, 19.019], [-3.909, 11.74, 19.141], [1.956, 6.706, 19.094], [-0.78, 7.815, 18.956], [-5.861, 7.264, 19.13], [-0.012, 2.265, 19.124], [-2.763, 3.354, 18.988], [-2.445, 7.663, 21.475], [-2.842, 10.463, 21.5], [3.095, 5.445, 21.538], [0.264, 6.543, 21.441], [-4.822, 6.003, 21.479], [1.104, 0.995, 21.51], [-1.664, 2.089, 21.475], [-0.104, 9.338, 21.435], [-5.202, 8.795, 21.599], [0.722, 3.776, 21.491], [-2.075, 4.877, 21.422]]}}, {"contact_face": "(110)", "contact_strains_percent": [-0.9, -0.9], "area_angstrom2": 106.4, "formula": "Au79Ga51Sb47", "electron_barrier_eV": 0.45, "hole_barrier_eV": 0.09, "interface_energy_J_per_m2": 0.45, "k_mesh": [4, 2, 1], "largest_force_eV_per_angstrom": 0.075, "relaxation_settled": true, "thickest_mixed_layer_angstrom": 2.2, "contact_atoms": 79, "contact_atoms_over_3.6_angstrom_from_the_semiconductors": 41, "structure_from_the_learned_potential": {"lattice_angstrom": [[8.672, 0.0, 0.0], [0.0, 12.264, 0.0], [-0.534, 5.145, 39.38]], "species": ["Au", "Au", "Au", "Au", "Au", "Au", "Au", "Au", "Au", "Au", "Au", "Au", "Au", "Au", "Au", "Au", "Au", "Au", "Ga", "Au", "Au", "Au", "Au", "Au", "Au", "Au", "Au", "Ga", "Ga", "Ga", "Au", "Ga", "Ga", "Sb", "Sb", "Sb", "Sb", "Sb", "Sb", "Sb", "Sb", "Ga", "Ga", "Ga", "Ga", "Ga", "Ga", "Ga", "Sb", "Sb", "Ga", "Sb", "Sb", "Sb", "Sb", "Sb", "Sb", "Ga", "Ga", "Ga", "Ga", "Sb", "Sb", "Sb", "Sb", "Ga", "Ga", "Ga", "Ga", "Sb", "Sb", "Sb", "Sb", "Ga", "Ga", "Ga", "Ga", "Sb", "Sb", "Sb", "Sb", "Ga", "Ga", "Ga", "Ga", "Sb", "Sb", "Sb", "Sb", "Ga", "Ga", "Ga", "Ga", "Sb", "Sb", "Sb", "Sb", "Ga", "Ga", "Ga", "Ga", "Sb", "Sb", "Ga", "Ga", "Ga", "Ga", "Sb", "Sb", "Ga", "Sb", "Ga", "Ga", "Sb", "Sb", "Sb", "Ga", "Au", "Sb", "Sb", "Au", "Sb", "Au", "Ga", "Au", "Ga", "Au", "Au", "Au", "Ga", "Au", "Ga", "Ga", "Au", "Au", "Au", "Au", "Au", "Au", "Au", "Au", "Au", "Au", "Au", "Au", "Au", "Au", "Au", "Au", "Au", "Au", "Au", "Au", "Au", "Au", "Au", "Au", "Au", "Au", "Au", "Au", "Au", "Au", "Au", "Au", "Au", "Au", "Au", "Au", "Au", "Au", "Au", "Au", "Au", "Au", "Au", "Au"], "cartesian_positions_angstrom": [[4.56, 0.969, -17.221], [4.538, 9.22, -17.158], [7.468, 0.994, -17.143], [4.544, 5.164, -17.109], [7.432, 9.204, -17.091], [1.649, 0.965, -17.127], [7.451, 5.162, -17.08], [1.663, 9.219, -17.06], [1.661, 5.163, -17.058], [3.089, 3.016, -15.797], [6.036, 3.043, -15.772], [5.998, 11.256, -15.636], [0.192, 11.19, -15.591], [0.194, 7.28, -15.55], [0.235, 2.987, -15.574], [5.96, 7.205, -15.533], [3.094, 11.243, -15.542], [3.126, 7.283, -15.466], [4.61, 9.253, -14.399], [4.558, 1.067, -14.288], [7.49, 5.185, -14.141], [4.494, 5.074, -14.112], [1.553, 5.304, -14.095], [7.446, 0.959, -13.963], [7.238, 9.34, -13.928], [1.547, 0.909, -13.954], [1.624, 9.334, -13.896], [2.763, 3.308, -13.266], [6.163, 3.313, -13.187], [0.06, 11.216, -12.79], [3.806, 10.928, -12.666], [0.046, 5.987, -12.012], [4.382, 6.332, -11.95], [6.67, 7.731, -11.866], [2.096, 7.715, -11.835], [5.975, 1.17, -11.564], [2.906, 1.282, -11.546], [4.321, 10.611, -9.927], [0.015, 10.85, -9.936], [0.021, 4.521, -9.809], [4.367, 4.743, -9.755], [6.584, 9.248, -9.714], [6.458, 3.103, -9.705], [2.09, 9.215, -9.655], [2.263, 3.121, -9.643], [4.339, 12.19, -7.695], [8.672, 12.272, -7.652], [8.67, 6.091, -7.618], [6.541, 7.68, -7.578], [6.48, 1.518, -7.572], [4.352, 6.191, -7.552], [2.198, 1.508, -7.552], [2.14, 7.648, -7.546], [0.0, 10.731, -5.42], [0.0, 4.599, -5.42], [4.336, 10.731, -5.42], [4.336, 4.599, -5.42], [2.168, 3.066, -5.42], [2.168, 9.198, -5.42], [6.504, 3.066, -5.42], [6.504, 9.198, -5.42], [2.168, 1.533, -3.252], [2.168, 7.665, -3.252], [6.504, 1.533, -3.252], [6.504, 7.665, -3.252], [4.336, 6.132, -3.252], [4.336, 0.0, -3.252], [0.0, 6.132, -3.252], [0.0, 0.0, -3.252], [4.336, 4.599, -1.084], [4.336, 10.731, -1.084], [0.0, 4.599, -1.084], [0.0, 10.731, -1.084], [6.504, 9.198, -1.084], [6.504, 3.066, -1.084], [2.168, 9.198, -1.084], [2.168, 3.066, -1.084], [6.504, 7.665, 1.084], [6.504, 1.533, 1.084], [2.168, 7.665, 1.084], [2.168, 1.533, 1.084], [0.0, 0.0, 1.084], [0.0, 6.132, 1.084], [4.336, 0.0, 1.084], [4.336, 6.132, 1.084], [0.0, 10.731, 3.252], [0.0, 4.599, 3.252], [4.336, 10.731, 3.252], [4.336, 4.599, 3.252], [2.168, 3.066, 3.252], [2.168, 9.198, 3.252], [6.504, 3.066, 3.252], [6.504, 9.198, 3.252], [2.168, 1.533, 5.42], [2.168, 7.665, 5.42], [6.504, 1.533, 5.42], [6.504, 7.665, 5.42], [4.336, 6.132, 5.42], [4.336, 0.0, 5.42], [0.0, 6.132, 5.42], [0.0, 0.0, 5.42], [8.663, 4.474, 7.497], [4.332, 10.694, 7.556], [2.135, 9.224, 7.579], [6.442, 3.037, 7.593], [6.529, 9.217, 7.594], [2.233, 3.06, 7.604], [8.668, 10.799, 7.643], [4.349, 4.652, 7.654], [8.611, 6.087, 9.52], [2.1, 7.603, 9.668], [4.343, 12.184, 9.722], [0.01, 0.216, 9.748], [6.534, 7.697, 9.766], [6.406, 1.598, 9.834], [2.277, 1.602, 9.849], [4.332, 6.126, 9.934], [5.777, 3.165, 11.9], [8.511, 4.877, 11.94], [4.304, 10.594, 11.94], [1.664, 8.793, 11.998], [0.12, 11.166, 12.086], [2.796, 2.93, 12.114], [7.742, 8.362, 12.138], [4.168, 5.359, 12.319], [4.146, 7.876, 12.701], [0.103, 2.254, 12.755], [6.732, 6.334, 13.347], [6.596, 10.346, 13.38], [1.79, 6.139, 13.366], [2.295, 11.06, 13.756], [6.496, 1.724, 13.822], [2.452, 1.368, 14.101], [4.752, 12.291, 14.288], [5.536, 4.1, 14.641], [2.72, 4.106, 14.66], [8.506, 0.148, 14.627], [2.461, 8.245, 14.736], [8.299, 8.287, 14.795], [8.402, 4.121, 14.917], [5.397, 8.254, 14.889], [1.146, 6.177, 16.201], [3.942, 10.3, 16.184], [4.074, 2.006, 16.185], [4.044, 6.156, 16.237], [6.867, 10.391, 16.224], [1.07, 10.317, 16.222], [1.189, 2.072, 16.271], [6.91, 6.161, 16.317], [6.946, 2.04, 16.331], [5.46, 8.257, 17.772], [5.48, 4.099, 17.715], [5.441, 0.019, 17.723], [2.562, 8.24, 17.721], [2.613, 4.115, 17.695], [2.57, 0.023, 17.715], [8.358, 8.235, 17.761], [8.396, 4.147, 17.808], [8.362, 0.038, 17.745], [4.022, 6.164, 19.226], [4.021, 2.06, 19.226], [4.002, 10.289, 19.26], [1.15, 6.188, 19.244], [1.147, 2.066, 19.261], [1.118, 10.282, 19.273], [6.92, 6.19, 19.26], [6.916, 2.06, 19.263], [6.91, 10.29, 19.257], [2.566, 4.106, 20.727], [2.561, 0.054, 20.786], [2.57, 8.23, 20.712], [8.362, 4.107, 20.745], [8.356, 0.058, 20.783], [8.363, 8.249, 20.781], [5.477, 4.105, 20.701], [5.461, 0.05, 20.768], [5.473, 8.24, 20.722]]}, "structure_relaxed_in_r2scan": {"lattice_angstrom": [[8.672, 0.0, 0.0], [0.0, 12.264, 0.0], [-0.51, 5.156, 39.284]], "species": ["Au", "Au", "Au", "Au", "Au", "Au", "Au", "Au", "Au", "Au", "Au", "Au", "Au", "Au", "Au", "Au", "Au", "Au", "Ga", "Au", "Au", "Au", "Au", "Au", "Au", "Au", "Au", "Ga", "Ga", "Ga", "Au", "Ga", "Ga", "Sb", "Sb", "Sb", "Sb", "Sb", "Sb", "Sb", "Sb", "Ga", "Ga", "Ga", "Ga", "Ga", "Ga", "Ga", "Sb", "Sb", "Ga", "Sb", "Sb", "Sb", "Sb", "Sb", "Sb", "Ga", "Ga", "Ga", "Ga", "Sb", "Sb", "Sb", "Sb", "Ga", "Ga", "Ga", "Ga", "Sb", "Sb", "Sb", "Sb", "Ga", "Ga", "Ga", "Ga", "Sb", "Sb", "Sb", "Sb", "Ga", "Ga", "Ga", "Ga", "Sb", "Sb", "Sb", "Sb", "Ga", "Ga", "Ga", "Ga", "Sb", "Sb", "Sb", "Sb", "Ga", "Ga", "Ga", "Ga", "Sb", "Sb", "Ga", "Ga", "Ga", "Ga", "Sb", "Sb", "Ga", "Sb", "Ga", "Ga", "Sb", "Sb", "Sb", "Ga", "Au", "Sb", "Sb", "Au", "Sb", "Au", "Ga", "Au", "Ga", "Au", "Au", "Au", "Ga", "Au", "Ga", "Ga", "Au", "Au", "Au", "Au", "Au", "Au", "Au", "Au", "Au", "Au", "Au", "Au", "Au", "Au", "Au", "Au", "Au", "Au", "Au", "Au", "Au", "Au", "Au", "Au", "Au", "Au", "Au", "Au", "Au", "Au", "Au", "Au", "Au", "Au", "Au", "Au", "Au", "Au", "Au", "Au", "Au", "Au", "Au", "Au"], "cartesian_positions_angstrom": [[4.553, 0.973, -17.206], [4.537, 9.211, -17.151], [7.458, 0.986, -17.102], [4.538, 5.176, -17.077], [7.426, 9.194, -17.095], [1.64, 0.949, -17.086], [7.443, 5.143, -17.079], [1.654, 9.214, -17.062], [1.657, 5.144, -17.047], [3.077, 3.004, -15.795], [6.035, 3.032, -15.767], [5.99, 11.248, -15.657], [0.182, 11.154, -15.574], [0.196, 7.264, -15.583], [0.237, 2.961, -15.558], [5.972, 7.225, -15.532], [3.103, 11.233, -15.566], [3.127, 7.3, -15.46], [4.634, 9.285, -14.372], [4.564, 1.066, -14.296], [7.481, 5.187, -14.165], [4.485, 5.034, -14.132], [1.567, 5.309, -14.096], [7.447, 0.948, -13.976], [7.27, 9.334, -13.926], [1.558, 0.876, -13.944], [1.607, 9.316, -13.91], [2.729, 3.3, -13.256], [6.177, 3.324, -13.171], [0.08, 11.236, -12.769], [3.754, 10.959, -12.67], [0.047, 5.966, -12.037], [4.387, 6.309, -11.973], [6.67, 7.723, -11.878], [2.099, 7.699, -11.855], [5.942, 1.21, -11.553], [2.956, 1.296, -11.524], [4.321, 10.612, -9.946], [0.024, 10.847, -9.932], [0.024, 4.512, -9.817], [4.369, 4.755, -9.745], [6.595, 9.25, -9.724], [6.448, 3.118, -9.672], [2.091, 9.212, -9.668], [2.278, 3.134, -9.608], [4.338, 12.183, -7.703], [8.672, 12.276, -7.641], [8.669, 6.079, -7.62], [6.544, 7.685, -7.587], [6.478, 1.513, -7.565], [4.351, 6.2, -7.543], [2.199, 1.503, -7.54], [2.136, 7.649, -7.555], [0.0, 10.731, -5.42], [0.0, 4.599, -5.42], [4.336, 10.731, -5.42], [4.336, 4.599, -5.42], [2.168, 3.066, -5.42], [2.168, 9.198, -5.42], [6.504, 3.066, -5.42], [6.504, 9.198, -5.42], [2.168, 1.533, -3.252], [2.168, 7.665, -3.252], [6.504, 1.533, -3.252], [6.504, 7.665, -3.252], [4.336, 6.132, -3.252], [4.336, 0.0, -3.252], [0.0, 6.132, -3.252], [0.0, 0.0, -3.252], [4.336, 4.599, -1.084], [4.336, 10.731, -1.084], [0.0, 4.599, -1.084], [0.0, 10.731, -1.084], [6.504, 9.198, -1.084], [6.504, 3.066, -1.084], [2.168, 9.198, -1.084], [2.168, 3.066, -1.084], [6.504, 7.665, 1.084], [6.504, 1.533, 1.084], [2.168, 7.665, 1.084], [2.168, 1.533, 1.084], [0.0, 0.0, 1.084], [0.0, 6.132, 1.084], [4.336, 0.0, 1.084], [4.336, 6.132, 1.084], [0.0, 10.731, 3.252], [0.0, 4.599, 3.252], [4.336, 10.731, 3.252], [4.336, 4.599, 3.252], [2.168, 3.066, 3.252], [2.168, 9.198, 3.252], [6.504, 3.066, 3.252], [6.504, 9.198, 3.252], [2.168, 1.533, 5.42], [2.168, 7.665, 5.42], [6.504, 1.533, 5.42], [6.504, 7.665, 5.42], [4.336, 6.132, 5.42], [4.336, 0.0, 5.42], [0.0, 6.132, 5.42], [0.0, 0.0, 5.42], [8.663, 4.474, 7.501], [4.326, 10.713, 7.572], [2.13, 9.23, 7.58], [6.438, 3.032, 7.597], [6.526, 9.232, 7.582], [2.241, 3.058, 7.611], [8.666, 10.813, 7.642], [4.354, 4.659, 7.655], [8.612, 6.083, 9.526], [2.096, 7.608, 9.67], [4.333, 12.174, 9.768], [0.003, 0.223, 9.765], [6.537, 7.706, 9.751], [6.393, 1.586, 9.833], [2.278, 1.594, 9.857], [4.322, 6.15, 9.919], [5.822, 3.115, 11.94], [8.484, 4.928, 11.981], [4.36, 10.54, 11.977], [1.605, 8.651, 12.074], [0.148, 11.099, 12.074], [2.818, 2.915, 12.117], [7.634, 8.491, 12.138], [4.204, 5.324, 12.288], [4.124, 7.852, 12.728], [0.127, 2.307, 12.755], [6.692, 6.411, 13.331], [6.614, 10.513, 13.474], [1.834, 6.146, 13.286], [2.3, 10.963, 13.738], [6.509, 1.645, 13.863], [2.39, 1.338, 14.119], [4.648, 12.309, 14.269], [5.55, 4.099, 14.642], [2.678, 4.123, 14.672], [8.581, 0.16, 14.587], [2.478, 8.213, 14.799], [8.314, 8.271, 14.797], [8.394, 4.086, 14.955], [5.399, 8.276, 14.917], [1.141, 6.156, 16.213], [3.955, 10.304, 16.215], [4.072, 2.044, 16.196], [4.049, 6.143, 16.23], [6.886, 10.373, 16.266], [1.068, 10.313, 16.236], [1.192, 2.062, 16.315], [6.912, 6.156, 16.313], [6.953, 2.017, 16.35], [5.468, 8.253, 17.764], [5.482, 4.105, 17.687], [5.443, 0.027, 17.706], [2.565, 8.237, 17.707], [2.599, 4.128, 17.707], [2.573, 0.015, 17.708], [8.365, 8.221, 17.752], [8.388, 4.154, 17.82], [8.369, 0.029, 17.756], [4.023, 6.176, 19.18], [4.022, 2.064, 19.187], [4.015, 10.283, 19.216], [1.149, 6.196, 19.242], [1.15, 2.064, 19.246], [1.126, 10.271, 19.234], [6.925, 6.208, 19.26], [6.916, 2.064, 19.252], [6.918, 10.275, 19.225], [2.578, 4.115, 20.67], [2.575, 0.04, 20.729], [2.584, 8.241, 20.648], [8.361, 4.121, 20.702], [8.372, 0.046, 20.733], [8.378, 8.248, 20.755], [5.475, 4.119, 20.623], [5.467, 0.04, 20.704], [5.47, 8.249, 20.666]]}}, {"contact_face": "(111)", "contact_strains_percent": [2.5, -3.9], "area_angstrom2": 79.8, "formula": "Au65Ga36Sb36", "electron_barrier_eV": 0.42, "hole_barrier_eV": 0.12, "interface_energy_J_per_m2": 0.47, "k_mesh": [4, 4, 1], "largest_force_eV_per_angstrom": 0.071, "relaxation_settled": true, "thickest_mixed_layer_angstrom": 2.7, "contact_atoms": 65, "contact_atoms_over_3.6_angstrom_from_the_semiconductors": 28, "structure_from_the_learned_potential": {"lattice_angstrom": [[4.336, 6.132, 0.0], [-8.672, 6.132, 0.0], [-0.697, 0.632, 40.432]], "species": ["Au", "Au", "Au", "Au", "Au", "Au", "Au", "Au", "Au", "Au", "Au", "Ga", "Ga", "Ga", "Au", "Au", "Au", "Au", "Au", "Au", "Au", "Au", "Sb", "Au", "Au", "Au", "Sb", "Sb", "Sb", "Sb", "Ga", "Sb", "Ga", "Ga", "Ga", "Ga", "Sb", "Sb", "Sb", "Ga", "Sb", "Sb", "Sb", "Ga", "Ga", "Ga", "Sb", "Sb", "Sb", "Ga", "Ga", "Ga", "Sb", "Sb", "Sb", "Ga", "Ga", "Ga", "Sb", "Sb", "Sb", "Ga", "Ga", "Ga", "Sb", "Sb", "Sb", "Ga", "Ga", "Ga", "Sb", "Sb", "Sb", "Ga", "Ga", "Ga", "Sb", "Sb", "Ga", "Ga", "Sb", "Ga", "Ga", "Ga", "Ga", "Sb", "Sb", "Sb", "Sb", "Au", "Sb", "Au", "Sb", "Ga", "Au", "Au", "Au", "Au", "Au", "Au", "Au", "Au", "Ga", "Ga", "Au", "Au", "Au", "Au", "Au", "Au", "Au", "Au", "Au", "Au", "Au", "Au", "Au", "Au", "Au", "Au", "Au", "Au", "Au", "Au", "Au", "Au", "Au", "Au", "Au", "Au", "Au", "Au", "Au", "Au", "Au", "Au", "Au"], "cartesian_positions_angstrom": [[-6.766, 5.318, -16.795], [1.613, 6.965, -16.807], [0.747, 4.169, -16.708], [-5.186, 10.871, -16.659], [-5.93, 8.093, -16.623], [-3.932, 5.95, -16.576], [-0.449, 9.244, -16.616], [-2.018, 3.663, -16.615], [-3.181, 8.663, -16.456], [-1.183, 6.456, -16.454], [-0.03, 1.433, -16.477], [-3.6, 4.493, -14.504], [-3.671, 10.892, -14.492], [0.04, 5.124, -14.401], [0.494, 7.682, -14.393], [-5.869, 6.291, -14.354], [1.795, 3.234, -14.199], [2.875, 6.033, -14.155], [-1.11, 2.763, -14.034], [-1.53, 9.635, -13.764], [-4.202, 8.54, -13.614], [-1.911, 5.148, -12.718], [-6.693, 7.809, -12.016], [0.58, 6.238, -11.929], [-3.514, 2.939, -12.0], [-4.518, 6.156, -11.889], [-2.122, 7.776, -11.919], [-1.009, 0.87, -11.666], [-4.374, 10.837, -9.872], [0.063, 4.65, -9.834], [-2.086, 3.028, -9.84], [-4.357, 4.624, -9.738], [2.213, 3.107, -9.728], [-2.222, 9.277, -9.678], [-4.352, 12.224, -7.619], [0.016, 6.127, -7.611], [-2.154, 1.542, -7.613], [-6.52, 7.653, -7.599], [-2.164, 7.667, -7.576], [-4.329, 6.165, -7.546], [-4.336, 4.599, -5.42], [-4.336, 10.731, -5.42], [0.0, 4.599, -5.42], [-2.168, 9.198, -5.42], [-6.504, 9.198, -5.42], [-2.168, 3.066, -5.42], [-2.168, 7.665, -3.252], [-6.504, 7.665, -3.252], [-2.168, 1.533, -3.252], [-4.336, 6.132, -3.252], [-4.336, 12.264, -3.252], [0.0, 6.132, -3.252], [-4.336, 4.599, -1.084], [-4.336, 10.731, -1.084], [0.0, 4.599, -1.084], [-2.168, 9.198, -1.084], [-6.504, 9.198, -1.084], [-2.168, 3.066, -1.084], [-2.168, 7.665, 1.084], [-6.504, 7.665, 1.084], [-2.168, 1.533, 1.084], [-4.336, 6.132, 1.084], [4.336, 6.132, 1.084], [0.0, 6.132, 1.084], [-4.336, 4.599, 3.252], [-4.336, 10.731, 3.252], [0.0, 4.599, 3.252], [-2.168, 9.198, 3.252], [-6.504, 9.198, 3.252], [-2.168, 3.066, 3.252], [-2.168, 7.665, 5.42], [-6.504, 7.665, 5.42], [-2.168, 1.533, 5.42], [-4.336, 6.132, 5.42], [4.336, 6.132, 5.42], [0.0, 6.132, 5.42], [-0.003, 4.576, 7.554], [-4.326, 4.588, 7.588], [-2.171, 3.06, 7.579], [-6.5, 9.176, 7.586], [-4.35, 10.721, 7.609], [-2.175, 9.199, 7.641], [-0.034, 6.234, 9.602], [-0.039, 0.074, 9.712], [-4.306, 6.159, 9.716], [-6.484, 7.651, 9.742], [-2.206, 1.591, 9.763], [-2.174, 7.736, 9.917], [-0.055, 4.673, 11.782], [2.124, 3.1, 11.798], [-4.15, 4.843, 12.09], [-2.08, 2.914, 12.085], [-4.663, 11.452, 12.292], [-2.034, 8.21, 12.68], [-2.209, 10.812, 13.395], [-4.388, 9.045, 13.621], [0.43, 1.464, 13.727], [2.152, 6.75, 13.826], [-0.565, 6.214, 13.942], [0.108, 8.963, 14.007], [-3.328, 6.417, 14.069], [1.568, 4.014, 14.292], [-5.858, 7.065, 14.318], [-1.303, 3.535, 14.428], [-7.493, 5.78, 16.236], [-1.256, 9.77, 16.348], [-2.858, 4.224, 16.359], [0.78, 7.509, 16.363], [-3.97, 9.207, 16.426], [-1.99, 7.026, 16.452], [2.774, 5.273, 16.466], [-0.775, 1.87, 16.438], [-0.056, 4.733, 16.499], [-6.693, 8.563, 16.552], [-4.745, 6.391, 16.581], [1.183, 5.894, 18.861], [0.396, 3.095, 18.919], [3.966, 6.417, 18.847], [-0.781, 8.115, 18.867], [-1.577, 5.321, 18.902], [-2.36, 2.538, 18.838], [-2.737, 10.329, 18.849], [-3.521, 7.554, 18.983], [-4.313, 4.746, 18.909], [-5.497, 9.768, 18.942], [-6.297, 6.977, 18.94], [-0.372, 6.461, 21.305], [-1.165, 3.666, 21.338], [2.409, 7.023, 21.284], [-2.334, 8.689, 21.431], [-3.109, 5.917, 21.41], [-3.919, 3.128, 21.305], [-4.294, 10.914, 21.312], [-5.079, 8.127, 21.412], [-5.868, 5.329, 21.32], [1.615, 4.236, 21.34], [0.804, 1.47, 21.322]]}, "structure_relaxed_in_r2scan": {"lattice_angstrom": [[4.336, 6.132, 0.0], [-8.672, 6.132, 0.0], [-0.665, 0.68, 40.36]], "species": ["Au", "Au", "Au", "Au", "Au", "Au", "Au", "Au", "Au", "Au", "Au", "Ga", "Ga", "Ga", "Au", "Au", "Au", "Au", "Au", "Au", "Au", "Au", "Sb", "Au", "Au", "Au", "Sb", "Sb", "Sb", "Sb", "Ga", "Sb", "Ga", "Ga", "Ga", "Ga", "Sb", "Sb", "Sb", "Ga", "Sb", "Sb", "Sb", "Ga", "Ga", "Ga", "Sb", "Sb", "Sb", "Ga", "Ga", "Ga", "Sb", "Sb", "Sb", "Ga", "Ga", "Ga", "Sb", "Sb", "Sb", "Ga", "Ga", "Ga", "Sb", "Sb", "Sb", "Ga", "Ga", "Ga", "Sb", "Sb", "Sb", "Ga", "Ga", "Ga", "Sb", "Sb", "Ga", "Ga", "Sb", "Ga", "Ga", "Ga", "Ga", "Sb", "Sb", "Sb", "Sb", "Au", "Sb", "Au", "Sb", "Ga", "Au", "Au", "Au", "Au", "Au", "Au", "Au", "Au", "Ga", "Ga", "Au", "Au", "Au", "Au", "Au", "Au", "Au", "Au", "Au", "Au", "Au", "Au", "Au", "Au", "Au", "Au", "Au", "Au", "Au", "Au", "Au", "Au", "Au", "Au", "Au", "Au", "Au", "Au", "Au", "Au", "Au", "Au", "Au"], "cartesian_positions_angstrom": [[-6.766, 5.326, -16.79], [1.638, 6.99, -16.816], [0.752, 4.176, -16.7], [-5.173, 10.856, -16.675], [-5.922, 8.088, -16.591], [-3.903, 5.948, -16.556], [-0.448, 9.246, -16.653], [-2.019, 3.656, -16.643], [-3.163, 8.653, -16.422], [-1.157, 6.455, -16.446], [-0.001, 1.421, -16.446], [-3.601, 4.395, -14.544], [-3.664, 10.916, -14.463], [0.066, 5.151, -14.382], [0.515, 7.697, -14.37], [-5.779, 6.254, -14.355], [1.82, 3.25, -14.199], [2.872, 6.077, -14.215], [-1.067, 2.777, -14.085], [-1.547, 9.606, -13.754], [-4.209, 8.525, -13.629], [-1.96, 5.151, -12.773], [-6.712, 7.785, -12.033], [0.456, 6.29, -11.842], [-3.467, 2.943, -11.982], [-4.504, 6.192, -11.817], [-2.149, 7.775, -11.898], [-1.099, 0.822, -11.656], [-4.373, 10.858, -9.877], [0.051, 4.634, -9.805], [-2.066, 3.0, -9.828], [-4.346, 4.594, -9.716], [2.22, 3.112, -9.758], [-2.227, 9.276, -9.676], [-4.359, 12.234, -7.609], [0.002, 6.126, -7.604], [-2.17, 1.538, -7.596], [-6.53, 7.668, -7.61], [-2.174, 7.668, -7.572], [-4.342, 6.168, -7.544], [-4.336, 4.599, -5.42], [-4.336, 10.731, -5.42], [0.0, 4.599, -5.42], [-2.168, 9.198, -5.42], [-6.504, 9.198, -5.42], [-2.168, 3.066, -5.42], [-2.168, 7.665, -3.252], [-6.504, 7.665, -3.252], [-2.168, 1.533, -3.252], [-4.336, 6.132, -3.252], [-4.336, 12.264, -3.252], [0.0, 6.132, -3.252], [-4.336, 4.599, -1.084], [-4.336, 10.731, -1.084], [0.0, 4.599, -1.084], [-2.168, 9.198, -1.084], [-6.504, 9.198, -1.084], [-2.168, 3.066, -1.084], [-2.168, 7.665, 1.084], [-6.504, 7.665, 1.084], [-2.168, 1.533, 1.084], [-4.336, 6.132, 1.084], [4.336, 6.132, 1.084], [0.0, 6.132, 1.084], [-4.336, 4.599, 3.252], [-4.336, 10.731, 3.252], [0.0, 4.599, 3.252], [-2.168, 9.198, 3.252], [-6.504, 9.198, 3.252], [-2.168, 3.066, 3.252], [-2.168, 7.665, 5.42], [-6.504, 7.665, 5.42], [-2.168, 1.533, 5.42], [-4.336, 6.132, 5.42], [4.336, 6.132, 5.42], [0.0, 6.132, 5.42], [0.007, 4.576, 7.563], [-4.324, 4.583, 7.582], [-2.162, 3.061, 7.572], [-6.492, 9.176, 7.586], [-4.336, 10.713, 7.599], [-2.166, 9.188, 7.638], [-0.022, 6.232, 9.616], [-0.023, 0.041, 9.711], [-4.295, 6.142, 9.716], [-6.478, 7.648, 9.738], [-2.177, 1.574, 9.741], [-2.169, 7.738, 9.919], [-0.036, 4.69, 11.821], [2.124, 3.088, 11.811], [-4.136, 4.827, 12.085], [-2.041, 2.877, 12.061], [-4.604, 11.457, 12.308], [-2.062, 8.204, 12.691], [-2.152, 10.769, 13.504], [-4.408, 9.087, 13.698], [0.365, 1.536, 13.653], [2.134, 6.69, 13.808], [-0.62, 6.215, 13.988], [0.167, 8.938, 13.996], [-3.402, 6.45, 14.061], [1.582, 3.987, 14.337], [-5.943, 7.095, 14.32], [-1.336, 3.578, 14.421], [-7.519, 5.789, 16.184], [-1.278, 9.764, 16.318], [-2.892, 4.246, 16.337], [0.776, 7.5, 16.389], [-3.988, 9.215, 16.496], [-2.016, 7.033, 16.462], [2.761, 5.279, 16.474], [-0.789, 1.875, 16.422], [-0.087, 4.731, 16.512], [-6.701, 8.538, 16.598], [-4.775, 6.387, 16.604], [1.181, 5.905, 18.853], [0.386, 3.116, 18.899], [3.973, 6.431, 18.825], [-0.788, 8.122, 18.848], [-1.582, 5.33, 18.896], [-2.36, 2.552, 18.794], [-2.735, 10.336, 18.853], [-3.526, 7.551, 18.976], [-4.311, 4.739, 18.888], [-5.504, 9.784, 18.943], [-6.304, 6.986, 18.953], [-0.366, 6.482, 21.284], [-1.15, 3.68, 21.303], [2.425, 7.05, 21.217], [-2.33, 8.702, 21.392], [-3.102, 5.939, 21.365], [-3.907, 3.142, 21.238], [-4.283, 10.928, 21.277], [-5.066, 8.14, 21.385], [-5.857, 5.351, 21.274], [1.631, 4.26, 21.297], [0.817, 1.509, 21.291]]}}], "notes_on_the_results": {"notes": ["in all of its cells the two crystals have mixed, so the interface isn't abrupt: the barrier there is that of the mixed layer found, and not of the contact's own crystal and face, and the interface energy includes the heat of that reaction, as far as this thin cell and short search let it go", "the search could add or remove atoms at the chemical potentials given, as if from a reservoir, and the interface energy includes what that gained; had the two crystals been their only source, with pure elements left over, the same cells would give 0.48 J/m², or less if those elements reacted in turn", "the calculated gap is 0.2 to 0.4 eV narrower than the measured one"]}, "run_times": ["structure search with the learned potential PET-MAD, 8 runs (82 to 190 atoms): 492 to 1,172 s each on 16 vCPUs (AMD EPYC).", "r²SCAN relaxation in our DFT code, 3 runs (91 to 143 atoms): 212 to 472 s each on 16 vCPUs (AMD EPYC, Intel Xeon).", "r²SCAN single point in our DFT code (91 atoms): 394 s on 16 vCPUs (AMD EPYC).", "r²SCAN single point in our DFT code, 3 runs (137 to 177 atoms): 192 to 229 s each on 60 vCPUs (AMD EPYC).", "r²SCAN relaxation in our DFT code (177 atoms): 192 s on 60 vCPUs (Intel Xeon)."]}